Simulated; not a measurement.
{"formula": "Tb4GaSbS9", "space_group": "Aea2", "property": "refractive index and optical absorption", "method": {"name": "r²SCAN by independent particles, moved to HSE06's gap, without excitons, local fields, phonons or spin–orbit coupling", "program": "our DFT code", "known_error": "We have no test with 4f electrons held in the core, and in our tests on 54 other crystals with direct gaps over 1.2 eV, it missed the refractive index measured below the gap by 3% on average."}, "notes": ["Local fields, which are strong in a molecule or a molecular ion, would lower the index most along its bonds, and can halve the birefringence. If p, d or f levels of Sb form a band edge, spin–orbit coupling mixes them, which can brighten a weak or forbidden transition, though not one that parity forbids. The 4f electrons of Tb are held in the core, so every transition from or to them is missing, and the real crystal can absorb light below these onsets.", "The onsets share the error of HSE06's gap. In our tests on six semiconductors with 4f electrons in the core, HSE06's gap was narrower than the measured one, mostly an edge of absorption, by 0.35 eV on average and by up to 0.6.", "Coordinates of k are in the reciprocal axes of the conventional cell.", "The remaining notes are on the crystal's structure and ground state.", "Tb is calculated as trivalent, with its 4f electrons held in the core, so their moment and levels are left out. Its PAW file is pslibrary's, regenerated with an added f projector that was set by agreement with VASP.", "The gap in r²SCAN is usually too narrow, but the 4f levels that are left out, above all Pr's and Tb's, can really lie inside a wide gap, and make the real one narrower still.", "The ground state's values with spin–orbit coupling are our DFT code's without it, plus the changes that VASP finds in r²SCAN, since our DFT code can't add it with our PAW files that hold 4f electrons in the core."], "caution": "Some of these results are doubtful; see the notes after them.", "structure": {"cell": {"a": 13.535, "b": 13.895, "c": 14.151}, "sites": [["Tb", "8b", 0.0997, 0.1719, 0], ["Tb", "8b", 0.104, 0.1096, 0.4526], ["Tb", "8b", 0.1857, 0.1661, 0.7187], ["Tb", "8b", 0.1878, 0.3904, 0.4916], ["Ga", "8b", 0.0906, 0.3949, 0.2272], ["Sb", "8b", 0.114, 0.4207, 0.7635], ["S", "4a", 0, 0, 0.0078], ["S", "4a", 0, 0, 0.6349], ["S", "8b", 0.0125, 0.1927, 0.8199], ["S", "8b", 0.0694, 0.2538, 0.5751], ["S", "8b", 0.0816, 0.0941, 0.2561], ["S", "8b", 0.0997, 0.4093, 0.9361], ["S", "8b", 0.1886, 0.3011, 0.1324], ["S", "8b", 0.1972, 0.4867, 0.3154], ["S", "8b", 0.2444, 0.2324, 0.3868], ["S", "8b", 0.2466, 0.0579, 0.0711]], "relaxed_in": "r²SCAN", "starting_structure": "a measured one from the Crystallography Open Database"}, "values": {"refractive_index_at_long_wavelengths": 2.65, "electronic_permittivity": 7.04, "refractive_index_at_589_nm": 2.84, "refractive_index_at_589_nm_by_polarisation": {"along a": 2.92, "along b": 2.85, "along c": 2.76}, "birefringence_at_long_wavelengths": 0.12, "birefringence_at_589_nm": 0.159, "abbe_number": 11, "onset_of_direct_absorption_at_1_per_μm_eV": 3.19, "onset_above_band_gap_eV": 0.06, "onset_of_direct_absorption_at_10_per_μm_eV": 3.37, "direct_absorption_at_589_nm_per_μm": 0, "efficiency_of_an_ideal_solar_cell_0.5_μm_thick_by_direct_absorption_percent": 2.9}, "ground_state": {"method": "r²SCAN", "program": "our DFT code", "energy_above_hull_meV_per_atom": 0, "magnetic_order_without_4f_moments": "none"}, "notes_on_the_results": {"notes": ["Every transition is moved up by 0.51 eV, which makes the least direct gap 3.16 eV, as in HSE06. The band gap in HSE06 is 3.13 eV, and without phonons nothing is absorbed between the two.", "The transition across r²SCAN's least direct gap, at a point near k = (0.28, 0, 0.01), is forbidden or nearly so: its Kane energy 2|p|²/m is under 0.01 eV. The first transition at that point whose mean Kane energy is 1 eV or more lies 0.51 eV higher.", "The polarisations' onsets lie close together: their spread, from where one reaches 1 per μm to where all do, is 0.03 eV.", "Up to 10 eV, the mean ε₂, smoothed by 0.1 eV, has a peak of 9.9 at 5.7 eV.", "Sunlight (AM1.5G) offers 1.3 mA/cm² above the band gap of 3.13 eV, of which a film 500 nm thick on a mirror, with no reflection at its front, absorbs 1.1. With only the radiative loss of a perfect absorber with that gap, a film's efficiency would be 2.9%.", "Spin–orbit coupling, which is left out, narrows the least direct gap by an estimated 0.07 eV, and may move the onsets by as much."]}, "run_times": {"this_property": ["Our DFT code, HSE06 single point with band energies (60 atoms, 4 k-points, bands at 6 k-points): 16 min on 32 vCPUs (AMD EPYC).", "Our DFT code, r²SCAN single point with independent-particle optics, 2 runs (60 atoms, 16 k-points): 79 s (1 k-point for the optics, 192 empty bands) and 34 min (327 empty bands, k·p interpolation between the k-points) on 16 vCPUs (AMD EPYC).", "Together these used 18 vCPU-hours."]}}